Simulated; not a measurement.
{"formula": "SrCaZr8(PO4)12", "space_group": "P-1", "property": "orbital make-up of the electronic states", "method": {"name": "r²SCAN, with Löwdin's projections of the states", "program": "our DFT code", "known_error": "In our tests on 61 crystals, our DFT code and VASP agreed within 0.05 eV on a centre and 1 point on a share nine times in ten, but another choice of orbitals often changes a share by 10 to 60% of itself, and typically moves a centre by 0.1 eV, or by 0.3 for an early metal's d and 0.7 for a metal's p."}, "notes": ["Our DFT code projects the states on free atoms' orbitals, made orthogonal by Löwdin's method, and our own script averages over energy, so counts and shares are approximate.", "A shell's centre is the mean energy of the middle 80% of its filled states, over all its element's atoms, and its marks are the means around their 10% and 90% points. Its count includes its share of the bonds, so a formally empty shell has one too.", "What a shell has below the lowest energy that is counted, as in the 2s bands of N, O and F, is left out, so its count can be short.", "Energies are from the valence-band top, and states are counted down to −12 eV. A shell may have gaps between its marks, so its centre is a mean and needn't be a level. Weight in a distant band can pull a mark far out, and the centre too.", "The shares of the highest filled and the lowest empty state are means over any states that are degenerate with them. Those within 0.3 eV can differ, since a flatter band nearby can outweigh that state.", "The rest of the states lies in shells that aren't named, such as most elements' outer s, or in no orbital, as between the atoms. Most metals' empty p shells aren't projected on, so their neighbours' counts and shares take in part of that weight.", "The empty d shells of Sr and Ca are projected on for the shares, and not for the counts.", "The d shells of Sr and Ca are wide enough to take in part of the neighbours' states, so their weight in the filled states can be too high.", "The remaining notes are on the crystal's structure and ground state.", "The gap in r²SCAN is typically 20 to 30% too narrow, by our tests."], "values": {"filled_shells": {"Zr 4d": {"electrons_per_atom": 1.7, "centre_eV": -3.78, "lower_mark_eV": -7.1, "upper_mark_eV": -1.0}, "P 3p": {"electrons_per_atom": 1.0, "centre_eV": -4.91, "lower_mark_eV": -5.9, "upper_mark_eV": -2.3}, "O 2p": {"electrons_per_atom": 5.0, "centre_eV": -2.59, "lower_mark_eV": -6.0, "upper_mark_eV": -0.4}}, "shares_within_0.3_eV_of_the_valence_band_top_percent": {"O 2p": 98, "Zr 4d": 1, "the rest": 1}, "shares_within_0.3_eV_of_the_conduction_band_bottom_percent": {"Zr 4d": 78, "O 2p": 9, "P 3p": 4, "Ca 3d": 1, "Sr 4d": 1, "the rest": 7}, "shares_of_the_highest_filled_state_percent": {"O 2p": 99, "the rest": 1}, "shares_of_the_lowest_empty_state_percent": {"Zr 4d": 73, "O 2p": 9, "Ca 3d": 6, "P 3p": 2, "the rest": 11}}, "structure": {"cell": {"a": 8.791, "b": 9.22, "c": 15.225, "alpha": 105.99, "beta": 89.99, "gamma": 118.46}, "sites": [["Sr", "1a", 0, 0, 0], ["Ca", "1f", 0.5, 0, 0.5], ["Zr", "2i", 0.0367, 0.0743, 0.6796], ["Zr", "2i", 0.2243, 0.4496, 0.077], ["Zr", "2i", 0.2773, 0.5552, 0.4277], ["Zr", "2i", 0.4618, 0.9246, 0.8215], ["P", "2i", 0.1654, 0.7581, 0.6223], ["P", "2i", 0.2286, 0.7587, 0.9858], ["P", "2i", 0.2466, 0.7607, 0.2742], ["P", "2i", 0.2605, 0.2444, 0.2298], ["P", "2i", 0.272, 0.2426, 0.515], ["P", "2i", 0.3338, 0.242, 0.8794], ["O", "2i", 0.0119, 0.4115, 0.4041], ["O", "2i", 0.0493, 0.7377, 0.9562], ["O", "2i", 0.0874, 0.7856, 0.2733], ["O", "2i", 0.0964, 0.0872, 0.2395], ["O", "2i", 0.141, 0.9122, 0.6256], ["O", "2i", 0.1681, 0.2171, 0.5949], ["O", "2i", 0.1769, 0.09, 0.4267], ["O", "2i", 0.2021, 0.5898, 0.1996], ["O", "2i", 0.1987, 0.5938, 1.0059], ["O", "2i", 0.2223, 0.2648, 0.1362], ["O", "2i", 0.2235, 0.2634, 0.9557], ["O", "2i", 0.241, 0.215, 0.787], ["O", "2i", 0.2548, 0.7812, 0.7148], ["O", "2i", 0.2819, 0.7475, 0.5471], ["O", "2i", 0.2914, 0.7511, 0.3701], ["O", "2i", 0.3056, 0.4132, 0.5002], ["O", "2i", 0.3012, 0.4101, 0.3081], ["O", "2i", 0.3184, 0.9165, 0.0727], ["O", "2i", 0.336, 0.7824, 0.9071], ["O", "2i", 0.3545, 0.086, 0.8782], ["O", "2i", 0.4081, 0.9126, 0.2581], ["O", "2i", 0.4196, 0.2191, 0.2304], ["O", "2i", 0.4488, 0.253, 0.539], ["O", "2i", 0.4877, 0.592, 0.0984]], "relaxed_in": "r²SCAN", "starting_structure": "a calculated one from the Materials Project"}, "ground_state": {"method": "r²SCAN", "program": "our DFT code", "energy_above_hull_meV_per_atom": 1, "magnetic_order": "none"}, "run_times": {"this_property": ["Our DFT code, r²SCAN single point with density of states, 2 runs (70 atoms, 48 k-points, 256-point k-mesh for the density of states): 12 min each on 16 vCPUs (Intel Xeon).", "Of these, the runs added for the analysis of the shells (methods run: r²SCAN) used 3.2 vCPU-hours.", "Of these, the runs added for the analysis of the band edges (methods run: r²SCAN) used 3.2 vCPU-hours.", "A calculation may also rest on runs that weren't added for it."]}}